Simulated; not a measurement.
{"formula": "SrSbO2I", "space_group": "Cmcm", "property": "Bader charges", "method": {"name": "r²SCAN, with Bader's analysis of the density", "program": "our DFT code", "known_error": "In our tests on over 100 crystals, our DFT code's and VASP's mean charges of an element differed by 0.01 e in the median, and by about 0.3 e at most, in perchlorates, where our DFT code's match a calculation with all the electrons."}, "notes": ["A Bader charge is not an oxidation state: in a salt it's usually smaller, and in an alloy it also counts how the atoms share the space.", "Our own script averages the atoms' charges, and gives any maximum of the density on a bond between two like atoms of a non-metal or metalloid to those atoms.", "The values leave out spin–orbit coupling.", "The remaining notes are on the crystal's structure and ground state.", "The gap in r²SCAN is typically 20 to 30% too narrow, by our tests."], "values": {"mean_charges_e": {"Sr": 1.62, "Sb": 1.86, "O": -1.36, "I": -0.76}, "mean_basin_volumes_Å3": {"Sr": 18.3, "Sb": 19.8, "O": 14.8, "I": 44.0}}, "structure": {"cell": {"a": 5.836, "b": 13.739, "c": 5.579}, "sites": [["Sr", "4c", 0, 0.1002, 0.25], ["Sb", "4c", 0, 0.4333, 0.25], ["O", "8e", 0.2792, 0, 0], ["I", "4c", 0, 0.7557, 0.25]], "relaxed_in": "r²SCAN", "starting_structure": "a calculated one, made by putting other elements into a structure from the Materials Project or the Crystallography Open Database and relaxing it with the learned potential PET-OMat"}, "ground_state": {"method": "r²SCAN", "program": "our DFT code", "energy_above_hull_meV_per_atom": 0, "magnetic_order": "none"}, "run_times": {"this_property": ["Our DFT code, r²SCAN single point with Bader charges (10 atoms, 160 k-points): 30 s on 4 vCPUs (Intel Xeon)."]}}